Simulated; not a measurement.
{"formula": "AcOCl", "space_group": "P4/nmm", "property": "infrared spectrum", "method": {"name": "r²SCAN, from the harmonic vibrations at Γ and the Born charges", "program": "dft", "known_error": "In our tests of r²SCAN on 200 measured infrared and Raman lines of 41 crystals, half of the frequencies were within 1.6% and nine in ten within 7%, soft ones worst, but no intensity was compared with a measurement."}, "notes": ["By symmetry, the optical modes are 2A1g + B1g + 3Eg, seen in Raman spectra alone; and 2A2u + 2Eu, seen in infrared spectra alone.", "Only a few kinds of bond are examined in naming a mode's motion, so it may also stretch others.", "The lines are at their harmonic, transverse frequencies. Stability away from Γ wasn't calculated. Intensities are areas, averaged over directions and for a mole of the formula as it's written. A relative one has the largest as 100, and is null where symmetry forbids the line. Brackets give the direction of the field that is absorbed. Only the main shares of the kinetic energy are given.", "The values leave out spin–orbit coupling.", "The remaining notes are on the crystal's structure and ground state.", "The gap in r²SCAN is typically 20 to 30% too narrow, by our tests."], "values": {"infrared_active_lines": 4, "strongest_line_cm-1": 294, "its_intensity_km_per_mol": 1054, "total_intensity_km_per_mol": 1650, "highest_polar_longitudinal_frequency_cm-1": 512, "lines": [{"frequency_cm-1": 95, "symmetry": "Eg", "relative_intensity": null, "raman_active": true, "kinetic_energy": "Ac 99%"}, {"frequency_cm-1": 111, "symmetry": "Eu (⊥ c)", "relative_intensity": 19, "raman_active": false, "kinetic_energy": "Cl 86%"}, {"frequency_cm-1": 141, "symmetry": "A2u (∥ c)", "relative_intensity": 13, "raman_active": false, "kinetic_energy": "Cl 84%, Ac 15%"}, {"frequency_cm-1": 146, "symmetry": "A1g", "relative_intensity": null, "raman_active": true, "kinetic_energy": "Ac 91%"}, {"frequency_cm-1": 157, "symmetry": "Eg", "relative_intensity": null, "raman_active": true, "kinetic_energy": "Cl 99%"}, {"frequency_cm-1": 188, "symmetry": "A1g", "relative_intensity": null, "raman_active": true, "kinetic_energy": "Cl 91%"}, {"frequency_cm-1": 294, "symmetry": "Eu (⊥ c)", "relative_intensity": 100, "raman_active": false, "kinetic_energy": "O 94%", "motion": "stretches Ac–O"}, {"frequency_cm-1": 318, "symmetry": "B1g", "relative_intensity": null, "raman_active": true, "kinetic_energy": "O 100%", "motion": "stretches Ac–O"}, {"frequency_cm-1": 403, "symmetry": "Eg", "relative_intensity": null, "raman_active": true, "kinetic_energy": "O 100%", "motion": "stretches Ac–O"}, {"frequency_cm-1": 446, "symmetry": "A2u (∥ c)", "relative_intensity": 25, "raman_active": false, "kinetic_energy": "O 93%", "motion": "stretches Ac–O"}]}, "structure": {"origin_choice": 2, "cell": {"a": 4.258, "c": 7.138}, "sites": [["Ac", "2c", 0.25, 0.25, 0.1775], ["O", "2a", 0.75, 0.25, 0], ["Cl", "2c", 0.25, 0.25, 0.632]], "relaxed_in": "r²SCAN", "starting_structure": "a measured one from the Crystallography Open Database"}, "ground_state": {"method": "r²SCAN", "program": "dft", "energy_above_hull_meV_per_atom": 0, "magnetic_order": "none"}, "notes_on_the_results": {"notes": ["The Born charges, as means over directions and each element's atoms, are 4.02 for Ac, −2.62 for O and −1.40 for Cl."]}, "run_times": {"this_property": ["r²SCAN DFPT Γ-point phonons, permittivity and Born charges with their ground state (6 atoms, 64 k-points, 64-point k-mesh for the field's response in a reduced basis, 288-point k-mesh for the sum of the electric susceptibility): 2.1 min on 4 vCPUs (AMD EPYC)."]}}